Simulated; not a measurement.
{"formula": "NiZnGa2", "space_group": "Cmcm", "property": "optical response and colour of a metal", "method": {"name": "r²SCAN", "program": "dft", "known_error": "In our tests on 21 metals, its reflectance near 633 nm missed the measured one by 4 percentage points in the median, but by 19 to 28 in copper, TiN and AuAl₂, and in an earlier test by 38 in VN."}, "notes": ["The spectrum is that of independent particles, without local fields or spin–orbit coupling. The free electrons' damping isn't calculated, but taken as 0.1 eV. The transitions between bands are smeared by 0.1 eV, and their lifetimes, which would smooth peaks and dips, are left out.", "A reflectance is a flat surface's at normal incidence, and the colour is that of its mirror reflection in daylight. They and ε are means over polarisations. The film is free-standing and has that mean ε, and the sunlight is AM1.5G. The sphere is far smaller than the wavelength, and a value for a range is a mean over photon energy. The dip is the lowest clear local minimum from 390 to 750 nm, and its place is only rough.", "The lowest plasmon is taken as the first energy at which ε₁ rises through zero with an ε₂ under 2, or under 5 if that zero is sharp. The strongest peak of energy loss can lie far higher. Over 8 eV ε₁ often grazes zero, so the plasmon can be many eV wide, and another zero could have counted. Its energy hasn't been tested against measurement."], "values": {"unscreened_plasma_energy_of_free_electrons_eV": 5.67, "least_unscreened_plasma_energy_over_polarisations_eV": 5.33, "polarisation_of_plasmon_and_onset": "along c", "lowest_plasmon_eV": 15.25, "interband_onset_eV": null, "reflectance_percent": {"450 nm": 63, "550 nm": 58, "633 nm": 56, "650 nm": 56}, "permittivity_at_633_nm": {"ε1": 7.2, "ε2": 28}, "dip_in_reflectance": {"wavelength_nm": 660, "reflectance_percent": 56}, "interband_ε2": {"0.5 eV": 40, "0.75 eV": 27, "1 eV": 32, "1.25 eV": 31, "1.5 eV": 29, "2 eV": 28, "3 eV": 27, "5 eV": 8.0}, "colour_CIELAB": {"L*": 81, "a*": 0, "b*": -4, "C*": 4}, "sunlight_absorbed_by_an_opaque_piece_percent": 38, "daylight_through_a_10_nm_film_percent": 13, "width_of_hyperbolic_range_eV": 0.0, "absorption_of_a_small_sphere_in_water_um2_per_um3": {"400 to 700 nm": 8.2, "700 to 1350 nm": 4.5}, "mean_interband_ε2_from_800_to_2500_nm": 31}, "structure": {"cell": {"a": 3.133, "b": 9.088, "c": 7.87}, "sites": [["Ni", "4c", 0, 0.2391, 0.25], ["Zn", "4c", 0, 0.9569, 0.25], ["Ga", "8f", 0, 0.3624, 0.5422]], "relaxed_in": "r²SCAN", "starting_structure": "a calculated one from the Alexandria database"}, "ground_state": {"method": "r²SCAN", "program": "dft", "energy_above_hull_meV_per_atom": 90, "magnetic_order": "none"}, "notes_on_the_results": {"notes": ["The free electrons' plasma energy is 5.67 eV (5.3 along a, 5.3 along b and 6.3 along c). The plasmon is given for light polarised along c, where the crystal conducts best. That polarisation's ε₁ first rises through zero at 1.28 eV, but with an ε₂ of 20 that is too damped to count as a plasmon. The lowest zero that is sharp, or has little loss, is the plasmon at 15.25 eV.", "Up to 8 eV, the mean ε₂ of the transitions between bands has local peaks of 33 at 1.1 eV and 33 at 2.6 eV. For light polarised along c, the ε₂ of the transitions between bands is already over 1 at 0.3 eV, the lowest energy that is looked at, so no onset is given. A clear window, in which it stays under 1 just above the plasmon, is looked for only where the plasmon lies under 5 eV.", "At 633 nm, by axis, ε is −0.88 + 27i along a, 11 + 35i along b and 11 + 22i along c. Depending on the polarisation, it reflects 59% along a, 59% along b and 50% along c, a contrast of 9 points.", "The absorption of a small sphere of it in water has no strong, clear peak between 0.5 and 5 eV, but rises to 47 μm² per μm³ by 5 eV. The sphere's plasmon needs ε₁ near −3.5 and a small ε₂.", "From 0.79 eV to 1.99 eV, ε₁ is negative for one polarisation and positive for another, and that is the widest of several such stretches. But to count as hyperbolic it has to be larger in size than ε₂ in both, and no such range is 0.05 eV wide. Within that stretch it comes nearest at 1.00 eV, where ε is 6.9 + 55i along a, 10 + 34i along b and −21 + 18i along c."]}, "run_times": {"this_property": ["r²SCAN single point with independent-particle optics (8 atoms, 576 k-points, 288-point k-mesh for the optics, 104 bands, k·p interpolation between the k-points): 95 s on 4 vCPUs (Intel Xeon)."]}}